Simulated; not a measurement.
{"formula": "NaInAs2O7", "space_group": "C2/c", "property": "orbital make-up of the electronic states", "method": {"name": "r²SCAN, with Löwdin's projections of the states", "program": "our DFT code", "known_error": "In our tests on 61 crystals, our DFT code and VASP agreed within 0.05 eV on a centre and 1 point on a share nine times in ten, but another choice of orbitals often changes a share by 10 to 60% of itself, and typically moves a centre by 0.1 eV, or by 0.3 for an early metal's d and 0.7 for a metal's p."}, "notes": ["Our DFT code projects the states on free atoms' orbitals, made orthogonal by Löwdin's method, and our own script averages over energy, so counts and shares are approximate.", "A shell's centre is the mean energy of the middle 80% of its filled states, over all its element's atoms, and its marks are the means around their 10% and 90% points. Its count includes its share of the bonds, so a formally empty shell has one too.", "What a shell has below the lowest energy that is counted, as in the 2s bands of N, O and F, is left out, so its count can be short.", "Energies are from the valence-band top, and states are counted down to −12 eV, or −17 for In 5s and As 4s. A shell may have gaps between its marks, so its centre is a mean and needn't be a level. Weight in a distant band can pull a mark far out, and the centre too.", "The shares of the highest filled and the lowest empty state are means over any states that are degenerate with them. Those within 0.3 eV can differ, since a flatter band nearby can outweigh that state.", "These states are calculated without spin–orbit coupling, which would split In 5p.", "The remaining notes are on the crystal's structure and ground state.", "The gap in r²SCAN is typically 20 to 30% too narrow, by our tests."], "caution": "Some of these results are doubtful; see the notes after them.", "structure": {"cell": {"a": 10.313, "b": 8.715, "c": 13.946, "beta": 110.05}, "sites": [["Na", "8f", 0.0984, 0.1402, 0.1214], ["In", "8f", 0.1378, 0.2649, 0.6397], ["As", "8f", 0.1232, 0.4575, 0.4235], ["As", "8f", 0.1687, 0.0767, 0.8657], ["O", "8f", 0.0242, 0.0921, 0.8947], ["O", "8f", 0.0231, 0.4631, 0.6498], ["O", "8f", 0.0921, 0.2963, 0.478], ["O", "8f", 0.1756, 0.0963, 0.3157], ["O", "8f", 0.1923, 0.4025, 0.0197], ["O", "8f", 0.195, 0.2269, 0.8008], ["O", "8f", 0.2434, 0.4342, 0.3698]], "relaxed_in": "r²SCAN", "starting_structure": "a measured one from the Crystallography Open Database"}, "values": {"filled_shells": {"In 5s": {"electrons_per_atom": 0.5, "centre_eV": -5.36, "lower_mark_eV": -8.1, "upper_mark_eV": -2.4}, "In 5p": {"electrons_per_atom": 0.7, "centre_eV": -3.67, "lower_mark_eV": -6.6, "upper_mark_eV": -1.4}, "As 4s": {"electrons_per_atom": 0.5, "centre_eV": -8.33, "lower_mark_eV": -10.0, "upper_mark_eV": -6.1}, "As 4p": {"electrons_per_atom": 1.2, "centre_eV": -4.46, "lower_mark_eV": -6.6, "upper_mark_eV": -2.3}, "O 2p": {"electrons_per_atom": 4.9, "centre_eV": -2.11, "lower_mark_eV": -5.7, "upper_mark_eV": -0.4}}, "shares_within_0.3_eV_of_the_valence_band_top_percent": {"O 2p": 98, "the rest": 1}, "shares_within_0.3_eV_of_the_conduction_band_bottom_percent": {"In 5s": 20, "As 4s": 18, "O 2p": 18, "In 5p": 1, "As 4p": 1, "the rest": 42}, "shares_of_the_highest_filled_state_percent": {"O 2p": 98, "the rest": 1}, "shares_of_the_lowest_empty_state_percent": {"In 5s": 20, "As 4s": 18, "O 2p": 16, "the rest": 45}}, "ground_state": {"method": "r²SCAN", "program": "our DFT code", "energy_above_hull_meV_per_atom": 0, "magnetic_order": "none"}, "notes_on_the_results": {"notes": ["The rest of the states lies in shells that aren't named, such as most elements' outer s, or in no orbital, as between the atoms. At the conduction-band bottom it is so large that the named shells are a poor description. Most metals' empty p shells aren't projected on, so their neighbours' counts and shares take in part of that weight."]}, "run_times": {"this_property": ["Our DFT code, r²SCAN single point with density of states (44 atoms, 4×4×4 k-mesh, 9×9×9 k-mesh for the density of states): 3.5 min on 16 vCPUs (AMD EPYC)."]}}